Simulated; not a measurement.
{"formula": "NiAl3", "space_group": "Pnma", "property": "Seebeck coefficient against doping and temperature", "of": {"carriers": "holes"}, "method": {"name": "Boltzmann equation at a constant relaxation time, on HSE06's bands with spin–orbit coupling, as our own script fitted them to its levels and r²SCAN's", "program": "The DFT code and BoltzTraP2 26.3.1", "known_error": "In our tests on five undoped semimetals at 300 K, it had the wrong sign in two, and missed the measured coefficients by 8 to 79 μV/K, while it gave another, Fe₂VAl, a false gap of about 1 eV. In later tests with the DFT code on ScAs and WSi₂, whose bands overlap by over 1 eV, it had the right signs, and missed their small coefficients by up to 7 μV/K. Our only test on a doped crystal whose bands overlap by over 0.1 eV in r²SCAN was Cu₃SbSe₄, which is really a semiconductor, and there it missed measured coefficients by up to 370 μV/K."}, "notes": ["Each mass is that of one parabolic band with as many holes and the same conductivity or Seebeck coefficient. Those are of the holes alone, and count the undoped crystal's own among them.", "The values without an axis are for grains of all orientations side by side.", "While one sign of carrier conducts, the coefficient depends on how the relaxation time changes with energy, and not on its length. The second set of values has scattering in proportion to the density of states, which in doped crystals missed measurements by more, nearly always falling short, and sometimes had the wrong sign. Among undoped semimetals it had the measured sign in CoSi, NbP, NbAs, TaAs and ScAs, but on r²SCAN's bands not in Fe₂VAl.", "Doping only moves the Fermi level in the static crystal's bands, which is crude at 10²¹ per cm³. Phonon drag and polarons are left out, and whether the crystal can be so doped or so heated isn't calculated."], "caution": "Some of these results are doubtful; see the notes after them.", "values": {"seebeck_coefficient_microvolt_per_K": null}, "structure": {"cell": {"a": 6.587, "b": 7.305, "c": 4.761}, "sites": [["Ni", "4c", 0.1296, 0.25, 0.0558], ["Al", "4c", 0.4902, 0.25, 0.916], ["Al", "8d", 0.1707, 0.5568, 0.8657]], "relaxed_in": "r²SCAN", "starting_structure": "a calculated one from the Materials Project"}, "ground_state": {"method": "r²SCAN", "program": "dft", "energy_above_hull_meV_per_atom": 0, "magnetic_order": "none"}, "notes_on_the_results": {"notes": ["The interpolation misses further points by about 28 meV, which is more than our check allows. So the figures are only a guide, and aren't counted as this crystal's values.", "The bands are r²SCAN's, corrected by a fit to HSE06's own levels at 58 k-points. Near the edges the fit misses a point that is left out of it by about 7 meV, on average.", "The bands have an overlap of 2.35 eV, against an overlap of 1.95 eV in r²SCAN with spin–orbit coupling. A narrow gap or an overlap can change much with the method, and these results with it. HSE06 was made self-consistent on a thin k-mesh, which can widen a narrow gap by about 0.05 eV.", "Within 0.3 eV of their top, the valence bands have maxima at the zone-boundary point k = (0.5, 0, 0.5) (one valley, shared by 2 bands). Here k is in the reciprocal axes of the conventional cell. Valleys with a barrier of under 15 meV between them count as one.", "BoltzTraP2 interpolated the bands from 767 k-points that symmetry leaves distinct, and misses further points in and around the overlap by about 28 meV.", "If the real crystal has a gap, even HSE06 may leave it too narrow or closed, since the structure was relaxed without one, which can move the bonds that set it.", "The undoped crystal's own electrons and holes change the coefficient by 10 μV/K or more up to 10²¹ per cm³ at 300 K, up to 10²¹ at 600 K and up to 10²¹ at 900 K, and the second set's often at heavier doping and lower temperature too. Those values hang on the overlap, and on giving electrons and holes the same relaxation time.", "The undoped values hang on the overlap, and the coefficient above all on the assumption that electrons and holes have the same relaxation time. At 300, 600 and 900 K the two sets disagree even in its sign, so the bands alone don't settle it.", "The highest power factor is sought among the dopings of 10¹⁷ to 10²¹ per cm³ that give the coefficient the carriers' own sign, and leave the Fermi level within 0.5 eV of the overlap. At 300, 600 and 900 K it is still rising at one of those limits. At 300, 600 and 900 K its coefficient is under 100 μV/K in size, so the carriers' own conduction of heat would leave a poor thermoelectric."]}, "run_times": {"this_property": ["r²SCAN+SOC single point with band energies, 12 runs (16 atoms, 240 k-points): from 17 s (bands at 9 k-points) to 45 s (bands at 118 k-points) on 16 vCPUs (AMD EPYC), summing to 6.8 min.", "Gaussian-process model of a hybrid's correction to the bands, 4 runs: 1 to 2 s each on 4 vCPUs (Intel Xeon), summing to 5 s.", "HSE06+SOC single point with band energies, 3 runs (16 atoms, 16 k-points, light settings): from 8.4 min (bands at 15 k-points) to 10 min (bands at 19 k-points) on 16 vCPUs (AMD EPYC), summing to 28 min.", "BoltzTraP2, band interpolation and Boltzmann transport (16 atoms, 20 bands, 767 irreducible k-points): 24 s on 4 vCPUs (Intel Xeon).", "BoltzTraP2, band interpolation and search for valleys (16 atoms, 20 bands, 767 irreducible k-points): 16 s on 4 vCPUs (Intel Xeon).", "Together these used 9.4 vCPU-hours."]}}